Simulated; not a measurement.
{"formula": "Ba2Pt4ZnAs3", "space_group": "P-4m2", "property": "plasma frequency and Fermi velocity", "method": {"name": "r²SCAN", "program": "The DFT code and BoltzTraP2 26.3.1", "known_error": "In our tests on 28 metals, its plasma frequencies missed the measured ones by 13% in the median and were mostly too high, most of all in the magnets Fe and FeSn, at 1.7 and 2.6 times the measured."}, "notes": ["BoltzTraP2 interpolated the bands from 252 irreducible k-points. The sums over the Fermi surface are at 300 K, without spin–orbit coupling. The plasma frequency is Drude's, unscreened. All electrons are taken to have one mean free path λ, which isn't calculated. Correlations that make electrons heavier are left out."], "values": {"plasma_frequency_eV": 3.96, "rms_fermi_velocity_1e5_m_per_s": 5.16, "resistivity_times_mean_free_path_1e-16_ohm_m2": 17.3, "lowest_plasma_frequency_eV": 3.14, "highest_plasma_frequency_eV": 4.31, "resistivity_times_mean_free_path_along_best_axis_1e-16_ohm_m2": 14.2, "resistivity_times_mean_free_path_along_worst_axis_1e-16_ohm_m2": 31.3}, "structure": {"cell": {"a": 4.533, "c": 10.156}, "sites": [["Ba", "2g", 0, 0.5, 0.2532], ["Pt", "1a", 0, 0, 0], ["Pt", "1b", 0.5, 0.5, 0], ["Pt", "2g", 0, 0.5, 0.6157], ["Zn", "1c", 0.5, 0.5, 0.5], ["As", "1d", 0, 0, 0.5], ["As", "2g", 0, 0.5, 0.8767]], "relaxed_in": "r²SCAN", "starting_structure": "a calculated one from the Alexandria database"}, "ground_state": {"method": "r²SCAN", "program": "dft", "energy_above_hull_meV_per_atom": 105, "magnetic_order": "none"}, "notes_on_the_results": {"notes": ["The plasma frequency is 4.31 eV in the ab plane and 3.14 along c, with a root mean square of 3.96. On their own k-mesh, these sums have 0.47 states per eV and atom at the Fermi level.", "The resistivity times λ is 14.2 × 10⁻¹⁶ Ω m² in the ab plane and 31.3 along c, with a harmonic mean of 17.3."]}, "run_times": {"this_property": ["r²SCAN single point with band energies (10 atoms, 216 k-points, bands at 50 k-points): 51 s on 4 vCPUs (Intel Xeon).", "r²SCAN single point with band energies, 4 runs (10 atoms, 216 k-points): from 12 s (bands at 105 k-points) to 54 s (bands at 320 k-points) on 16 vCPUs, summing to 2.1 min.", "BoltzTraP2, band interpolation and Boltzmann transport, 3 runs (10 atoms, 5 bands): from 3 s (50 irreducible k-points) to 5 s (105 irreducible k-points) on 4 vCPUs (AMD EPYC), summing to 12 s.", "Together these used 38 vCPU-minutes."]}}